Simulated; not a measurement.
{"series": "K on La's site in different crystals", "what_changes": "the host, in order of its band gap", "about": "These values are gathered from the members' own records, and the series may have further members that aren't given here. A pair of members is compared in the methods that have both. The methods disagree on it if two put it in opposite orders, each by more than any stated margin, and it's otherwise too close to tell if one is within that margin. Signs are counted likewise. A percentage is null where the mean size is within the margin. Agreement between methods doesn't show that they're right.", "quantities": [{"quantity": "the acceptor level, at which it turns negative, in eV above the valence-band top", "methods_and_checks": ["Each member is one guest atom in a supercell at one k-point, corrected for the cell's size, and usually by a larger cell in r²SCAN, which in narrow gaps has four. With VASP its structures were searched for in PBEsol and relaxed in r²SCAN, with rVV10 where that is named. The hybrids HSE06 and DD-RSH-CAM, in our DFT code, start mainly from those and from each other's, and r²SCAN's levels are set against HSE06's band edges, so the three aren't independent. Spin–orbit coupling is left out. Where an element has several sites, members may be on different ones. A value that isn't settled is left out, and the members' own records have further doubts. On 104 measured levels r²SCAN was 14% of the gap off on average, which passed our mark. It missed on 3d metals on a site and in Ge. On 105 measured levels HSE06 was 13% of the gap off on average, which passed our mark. It missed on 3d metals on a site, on interstitials and in Ge. On 98 measured levels DD-RSH-CAM was 16% of the gap off on average, which passed our mark. It missed on 3d metals on a site, on interstitials, in Ge, on single acceptors, on interstitial hydrogen and on 3d metals. The tests of the method as it's run here weren't blind: the calculation, and our rules for which values count, were refined after results on those cases had been seen, though nothing was fitted to them. In earlier blind tests against measurement, all three passed our mark on hydrogen and missed it on single donors, and r²SCAN passed it on 3d metals and missed it on single acceptors. A level in the gap is never negative, so the tally of signs says nothing here."], "members": [{"member": "La2O3 (Ia-3)", "note": "It is (0/−2) in HSE06 and DD-RSH-CAM. It rests on a trapped carrier's orbital in r²SCAN.", "r²SCAN": 0.99, "HSE06": 1.18, "DD-RSH-CAM": 2.08}, {"member": "La2O3 (P-3m1)", "note": "It is (0/−2) in each method.", "r²SCAN": 1.02, "HSE06": 1.17, "DD-RSH-CAM": 1.96}, {"member": "LaAlO3 (R-3c)", "note": "It isn't settled in r²SCAN. It has no larger supercell.", "HSE06": 0.54, "DD-RSH-CAM": 1.27}], "agreement": {"margin": 0.05, "all methods": {"on_each_member's_sign": {"agree": 3, "disagree": 0}, "on_each_pair's_order": {"agree": 2, "disagree": 0, "too_close_to_tell": 1}}, "DD-RSH-CAM against HSE06": {"on_each_member's_sign": {"agree": 3, "disagree": 0}, "on_each_pair's_order": {"agree": 2, "disagree": 0, "too_close_to_tell": 1}, "mean_difference": 0.807, "mean_absolute_difference_as_percent_of_the_mean_size": 83.7, "mean_absolute_difference_in_changes_between_members_as_percent_of_their_mean_size": 26.6}, "r²SCAN against HSE06": {"on_each_member's_sign": {"agree": 2, "disagree": 0}, "on_each_pair's_order": {"agree": 0, "disagree": 0, "too_close_to_tell": 1}, "mean_difference": -0.17, "mean_absolute_difference_as_percent_of_the_mean_size": 14.5, "mean_absolute_difference_in_changes_between_members_as_percent_of_their_mean_size": null}}}, {"quantity": "formation energy from the elements at 0 K, with the Fermi level in mid-gap, in eV", "methods_and_checks": ["The guest comes from its element at 0 K, and any atom that it replaces returns to its own, so no compound limits their chemical potentials. The Fermi level is in the middle of HSE06's gap, and each method has its own lowest charge there. The elements have r²SCAN's structures and magnetic orders in each method, but for weak moments and moves worth under 0.05 eV, and any change that r²SCAN found in a larger supercell is added in each. Unless it's noted otherwise, the r²SCAN and rev-vdW-DF2 values are VASP's, shifted by our DFT code's difference from it on single points in r²SCAN. The HSE06 value comes from the same code and supercells as its levels, with no dispersion forces. The rev-vdW-DF2 value comes from single points in VASP on r²SCAN's structures and spins, at each charge within 0.5 eV of the lowest in r²SCAN. HSE06's and rev-vdW-DF2's formation energies haven't been checked against measurements."], "members": [{"member": "La2O3 (Ia-3)", "note": "HSE06's value rests on elemental La, and a hybrid is poorly suited to a metal with partly filled d bands.", "r²SCAN": 5.93, "HSE06": 6.03, "rev-vdW-DF2": 5.38}, {"member": "La2O3 (P-3m1)", "note": "HSE06's value rests on elemental La, and a hybrid is poorly suited to a metal with partly filled d bands.", "r²SCAN": 5.33, "HSE06": 5.43, "rev-vdW-DF2": 4.8}, {"member": "LaAlO3 (R-3c)", "note": "HSE06's value rests on elemental La, and a hybrid is poorly suited to a metal with partly filled d bands. It has no larger supercell.", "r²SCAN": 5.23, "HSE06": 5.24, "rev-vdW-DF2": 4.8}], "agreement": {"margin": 0.1, "all methods": {"on_each_member's_sign": {"agree": 3, "disagree": 0}, "on_each_pair's_order": {"agree": 2, "disagree": 0, "too_close_to_tell": 1}}, "HSE06 against r²SCAN": {"on_each_member's_sign": {"agree": 3, "disagree": 0}, "on_each_pair's_order": {"agree": 2, "disagree": 0, "too_close_to_tell": 1}, "mean_difference": 0.07, "mean_absolute_difference_as_percent_of_the_mean_size": 1.3, "mean_absolute_difference_in_changes_between_members_as_percent_of_their_mean_size": 12.9}, "rev-vdW-DF2 against r²SCAN": {"on_each_member's_sign": {"agree": 3, "disagree": 0}, "on_each_pair's_order": {"agree": 2, "disagree": 0, "too_close_to_tell": 1}, "mean_difference": -0.503, "mean_absolute_difference_as_percent_of_the_mean_size": 9.2, "mean_absolute_difference_in_changes_between_members_as_percent_of_their_mean_size": 17.1}}}]}